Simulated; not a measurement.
{"formula": "BeZnGe2As4", "space_group": "I-42m", "property": "surface energy and work function", "of": {"face": "(1 0 1)", "terminations": ["half a plane of As, with Ge at 0.51 Å beneath it as cut", "half a plane of As, with Zn at 0.73 Å beneath it as cut"]}, "method": {"name": "r²SCAN on a slab", "program": "dft", "known_error": "In our r²SCAN tests, work functions were 0.2 eV too low on average and up to 0.7 (37 faces of 16 crystals), and five elements' mean surface energies within 21% of measurement; compounds' are untested."}, "notes": ["The surface stress is rough: in our test on one face of a metal, it went from 0.8 to 1.9 N/m with the mesh and the thickness.", "The cut leaves half of one plane on each side, and a face that ends in a whole plane can have very different values.", "The cut breaks 5.9 Ge–As (2.45 Å), 4.4 Zn–As (2.42 Å) and 1.5 Be–As (2.25 Å) bonds per nm², for the two new faces together.", "The slab's two sides differ, so its energy and stress are their means, and any pair of numbers is in the order of the terminations.", "The slab is bare and stoichiometric. A learned potential (PET-OMat) chose its cut and starting positions, from which r²SCAN relaxed it, with its middle held. A reconstruction may have been missed, and no other thickness was tried."], "caution": "Some of these results are doubtful; see the notes after them.", "structure": {"cell": {"a": 5.536, "c": 10.987}, "sites": [["Be", "2a", 0, 0, 0], ["Zn", "2b", 0, 0, 0.5], ["Ge", "4d", 0, 0.5, 0.25], ["As", "8i", 0.2367, 0.2367, 0.1157]], "relaxed_in": "r²SCAN", "starting_structure": "a calculated one from the Alexandria database", "slab": {"atoms": 48, "thickness_A": 14.8, "surface_cell": {"a": 5.54, "b": 12.3, "gamma": 90.0}}}, "values": {"mean_surface_energy_J_per_m2": 1.02, "work_function_eV": [4.37, 5.07], "mean_tensile_surface_stress_averaged_over_directions_N_per_m": 1.8, "outer_atoms_move_out_from_slab_middle_A": [{"As": -0.14}, {"As": -0.26}]}, "ground_state": {"method": "r²SCAN", "program": "dft", "energy_above_hull_meV_per_atom": 15, "magnetic_order": "none"}, "notes_on_the_results": {"notes": ["Relaxing forms new Zn–Ge bonds of 2.59 Å.", "It moves Zn atoms by up to 1.2 Å, so the values are of a face that has rearranged, and may no longer end as it was cut.", "Another cut of this face gives 0.95 J/m², as the mean of its two sides.", "Another cut of this face gives 1.07 J/m².", "The remaining notes are on the crystal's structure and ground state.", "In r²SCAN, a gap as narrow as this crystal's is often half the real one, or less."]}, "run_times": {"this_property": ["The learned potential PET-OMat, first guess at the structure, which DFT may not use (8 atoms): 7 s on 4 vCPUs (AMD EPYC).", "The learned potential PET-OMat, screening and relaxations of candidate slabs, 3 runs (at most 112 atoms): from 38 s (1 face) to 6.1 min (13 faces) on 16 vCPUs, summing to 8.4 min.", "r²SCAN relaxation in a fixed cell, 6 runs (cell with vacuum): from 44 s (48 atoms, 25 k-points, 6 steps) to 2.0 min (48 atoms, 21 k-points, 9 steps) on 16 vCPUs (AMD EPYC), summing to 8.1 min.", "r²SCAN single point, 7 runs: from 60 s (16 atoms, 700 k-points) to 2.5 min (48 atoms, 50 k-points, cell with vacuum) on 16 vCPUs (AMD EPYC), summing to 10 min.", "r²SCAN single point (8 atoms, 1,260 k-points): 2.2 min on 4 vCPUs (AMD EPYC).", "r²SCAN single point (8 atoms, 1,360 k-points): 4 s on one H100 GPU.", "r²SCAN single point (16 atoms, 588 k-points): 89 s on 4 vCPUs (AMD EPYC 9R45).", "r²SCAN single point with band energies, 5 runs (cell with vacuum): from 86 s (48 atoms, 49 k-points, bands at 16 k-points) to 2.8 min (48 atoms, 50 k-points, bands at 18 k-points) on 16 vCPUs (AMD EPYC), summing to 9.9 min.", "Together these used 10 vCPU-hours and 4 s of an H100.", "These runs were for 6 cuts of its faces together."]}}